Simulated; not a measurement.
{"material": "amorphous Ca₇₀La₃₀", "nominal_atomic_percent": {"Ca": 70.0, "La": 30.0}, "how_its_cells_were_made": "The learned potential PET-MAD-S 1.6 cooled 6 melts of about 100 atoms (starting temperature 1500 to 1700 K) at 18 to 160 K/ps, with its pressure corrected to DFT's, to 45% of their starting temperature, and then to 300 K in a few ps. VASP, in r²SCAN at one k-point, without spin, then relaxed each glass's atoms and volume at 0 K. So fast a quench leaves more disorder than a real glass has, and the composition may really crystallise or unmix.", "cell": "Number 4 of 6. One cell's values scatter about the glass's.", "atoms_in_the_cell": {"Ca": 70, "La": 30}, "structure": {"method": "A learned potential's quench, relaxed in r²SCAN by VASP.", "cubic_cell_side_angstrom": 16.094, "positions_angstrom": {"Ca": [[6.07, 0.46, 2.57], [7.96, 7.13, 4.88], [4.16, 11.32, 7.24], [5.15, 5.87, 2.68], [6.41, 4.91, 9.41], [9.91, 6.62, 1.88], [0.53, 4.78, 13.94], [13.74, 5.95, 0.97], [3.21, 12.79, 3.47], [12.21, 15.41, 14.41], [15.38, 12.16, 3.0], [0.79, 0.87, 13.5], [1.53, 11.1, 10.47], [10.82, 11.37, 8.85], [14.76, 0.76, 7.31], [13.62, 4.82, 11.25], [15.18, 4.97, 7.57], [3.01, 15.28, 0.45], [14.38, 11.12, 14.72], [5.56, 12.11, 0.77], [2.84, 5.26, 8.47], [4.23, 15.27, 6.18], [13.88, 13.4, 8.63], [1.41, 5.62, 1.36], [4.49, 10.2, 13.59], [8.4, 3.39, 3.31], [12.17, 12.79, 1.26], [1.96, 2.2, 6.61], [15.16, 3.31, 4.12], [7.4, 11.11, 10.7], [3.11, 2.57, 3.08], [5.52, 9.81, 3.82], [9.17, 4.39, 7.05], [7.13, 13.44, 4.34], [4.02, 6.55, 14.74], [8.14, 10.71, 14.2], [11.71, 1.92, 5.16], [7.04, 3.0, 12.62], [5.47, 3.79, 5.9], [14.83, 13.6, 12.14], [11.2, 12.17, 12.81], [15.59, 14.4, 16.03], [9.5, 1.51, 15.8], [2.24, 13.43, 13.29], [7.72, 10.72, 6.69], [8.79, 13.86, 16.02], [6.89, 8.22, 0.36], [14.14, 9.86, 10.65], [15.06, 7.25, 4.39], [3.77, 4.36, 11.95], [13.39, 2.79, 14.51], [11.19, 9.23, 15.58], [11.78, 3.24, 1.76], [4.39, 8.42, 10.3], [10.6, 8.56, 11.81], [7.11, 4.39, 15.94], [8.98, 10.56, 2.44], [1.42, 15.33, 9.66], [11.93, 2.74, 8.69], [13.85, 7.45, 13.67], [10.52, 5.38, 14.5], [0.83, 2.92, 10.31], [13.99, 0.91, 11.08], [11.9, 5.7, 4.88], [0.83, 12.94, 6.64], [8.39, 7.86, 8.74], [4.59, 13.57, 10.16], [10.02, 15.62, 3.05], [12.27, 7.19, 8.48], [0.73, 15.73, 3.73]], "La": [[5.77, 13.71, 13.66], [1.81, 11.4, 0.16], [3.08, 8.9, 1.45], [7.29, 6.97, 12.64], [15.65, 9.01, 1.13], [10.89, 15.21, 7.38], [10.92, 12.37, 5.03], [13.43, 14.55, 4.87], [8.43, 1.41, 9.4], [0.85, 7.13, 10.99], [14.03, 10.25, 6.26], [8.16, 15.16, 12.31], [12.51, 9.4, 2.91], [4.88, 1.44, 9.02], [1.64, 9.7, 4.62], [10.95, 9.24, 5.62], [1.1, 8.75, 13.92], [0.02, 2.18, 0.8], [6.15, 0.34, 15.13], [11.04, 15.09, 10.61], [10.48, 2.15, 12.18], [7.69, 14.33, 8.4], [3.69, 2.72, 15.48], [13.6, 0.27, 2.02], [4.37, 0.49, 12.11], [9.88, 5.04, 10.94], [7.89, 0.77, 6.1], [2.28, 6.02, 4.95], [0.91, 8.56, 7.71], [4.67, 7.65, 6.62]]}}, "density": {"method": "The volume that VASP's r²SCAN gave after the learned potential's quench.", "known_error": "Against 31 measured amorphous metals it was 3% high on average, and its root-mean-square error in a change was 9%.", "g_per_cm3": 2.78}, "resistivity": {"method": "Calculated by the Kubo–Greenwood formula, in r²SCAN without spin, by our plane-wave PAW DFT code, at 500 eV on a shifted 3×3×3 mesh. The formula's delta function is broadened to a half-width of 0.1 eV at 1/e of its height. The conductivity is averaged over the axes. The structure is VASP's relaxed one, with no thermal motion, so the temperature enters only by the Fermi function. Spin–orbit coupling, localisation beyond the cell, and a real sample's impurities, voids and surfaces are left out.", "known_error": "It narrowly missed our bar on 93 measured amorphous metals with under 40% of Mn, Fe and Co. It was about 10% low on average, and the root-mean-square error of the logarithm was 26% (32% among films), against 53% for one constant. By a split made afterwards, the 71 that are based on transition metals give 21% against 28%, with 83% of clearly different pairs in the right order, where our bar is 85%. All ten that measure over 300 µΩ cm came out at 0.4 to 0.7 of that. Only one of the 93 held nitrogen, and none was a boride or phosphide of an early transition metal.", "cautions": ["Some of these results are doubtful; see the notes after them."], "at_300_k_microohm_cm": 165.0, "at_other_broadenings_microohm_cm": {"0.05 eV": 167.0, "0.2 eV": 168.0, "0.4 eV": 177.0}, "notes_on_the_results": {"cautions": ["In this cell, Bragg reflections are stronger than in most of our glasses, and such partial order can lower the resistivity.", "Among the checked alloys that were calculated at 100 to 200 µΩ cm, one constant did as well as this method (22%), so a small difference from another such alloy may not be real."]}}, "density_of_states": {"method": "Our sums over the same levels, in r²SCAN without spin, by our plane-wave PAW DFT code, each broadened by exp(−x²/s²) with s = 0.15 eV, and counting both spins.", "known_error": "It wasn't checked against measurements. A measured Sommerfeld coefficient is larger than the bare one, by the electrons' coupling to vibrations and spins.", "at_the_fermi_level_per_ev_and_atom": 1.3}, "run_times": ["r²SCAN ground state and Kubo–Greenwood sums in our DFT code (100 atoms): 492 s on 60 vCPUs (Intel Xeon)."]}